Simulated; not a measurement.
{"formula": "BaIn(AsO4)2", "space_group": "C2/m", "property": "magnetic ordering temperature, exchange couplings and magnons", "method": {"name": "r²SCAN linear response, with a classical Monte Carlo", "program": "The DFT code and UppASD 6.0.2"}, "notes": ["These values belong to the calculated collinear order, which may well not be the real one, and another order would have others.", "The spins are turned slightly, with all the electrons free to relax, and the energy is mapped on E = −Σ J e·e over pairs of unit vectors, so a positive J favours parallel spins.", "The Curie–Weiss temperature is much rougher than an ordering temperature, and can have the wrong sign where couplings compete.", "A coupling's neighbours are the number of such pairs that an atom of its first site has, on average.", "An element's sites are numbered as they come in the structure.", "The remaining notes are on the crystal's structure and ground state.", "r²SCAN can give a metal moments that are too large, or that the real one lacks, and can choose the wrong order."], "caution": "Some of these results are doubtful; see the notes after them.", "values": {"curie_temperature_K": 71, "mean_field_temperature_K": 267, "curie_weiss_temperature_K": 267, "model_keeps_the_order": true, "magnon_bandwidth_meV": 548, "spin_wave_stiffness_meV_Å2": 248, "exchange_stiffness_pJ_per_m": 0.53, "mean_spins_with_what_they_induce_μB": {"O1": 0.5}, "chief_couplings": [{"pair": "O1–O1", "distance_Å": 2.83, "neighbours": 2, "J_meV": 33.7}, {"pair": "O1–O1", "distance_Å": 4.16, "neighbours": 1, "J_meV": 0.45}, {"pair": "O1–O1", "distance_Å": 4.32, "neighbours": 1, "J_meV": 0.49}, {"pair": "O1–O1", "distance_Å": 8.02, "neighbours": 2, "J_meV": 0.05}]}, "structure": {"cell": {"a": 8.408, "b": 5.548, "c": 8.08, "beta": 94.29}, "sites": [["Ba", "2a", 0, 0, 0], ["In", "2c", 0, 0, 0.5], ["As", "4i", 0.3821, 0, 0.713], ["O", "4i", 0.2571, 0, 0.5347], ["O", "4i", 0.305, 0, 0.8971], ["O", "8j", 0.0055, 0.249, 0.2982]], "relaxed_in": "r²SCAN", "starting_structure": "a calculated one from the Alexandria database"}, "ground_state": {"method": "r²SCAN", "program": "dft", "energy_above_hull_meV_per_atom": 117, "magnetic_order": "ferromagnetic", "kind_of_order_is_decided_in_this_method": false}, "notes_on_the_results": {"notes": ["No d or f shell in it has a moment of over 0.25 μB, so the model takes the atoms with the largest moments for its spins. Such moments needn't act as rigid spins, so its temperatures may be far off.", "An oxide or a halide without a gap is often a false metal, whose couplings can be far from the real crystal's.", "In this calculation it is a metal.", "All of one atom's couplings add up to: O1 +69.1 meV. The model fades them out between 12 and 24 Å, and each sum is of the faded ones, though the chief couplings are given whole.", "In the model this order is stable against every small turn, so no spiral, canting or other order lies lower.", "In one direction its order has next to no stiffness, since its layers or chains are hardly coupled or since couplings cancel, and a lone layer or chain of such spins never quite orders. So the Monte Carlo's figure is only an estimate: the temperature at which the order spreads across the finite sample that was simulated, or across one of its layers. Whether and where the real crystal orders would depend on its anisotropy and on quantum fluctuations, which are left out.", "The magnons are from linear spin-wave theory without anisotropy. Their stiffness is the geometric mean of three principal values that run from 91 to 960 meV Å². The higher magnons would be broadened by the electrons' spin flips. The model holds these small moments at a fixed size, so its magnons may be far off.", "The response is on a k-mesh of 500 points, with a smearing of 0.1 eV.", "Moments this small change their size as they turn, which the model leaves out, so the temperatures may be wrong by a factor of two or more.", "A metal's distant couplings converge slowly. In our test on 142 metals of up to 16 atoms, by the force theorem, a k-mesh 1.5 times as fine, with the couplings faded out by 36 Å, changed the mean-field temperature by a median 1%. It changed those stiffnesses and magnon speeds that we would give as values by a median 3%, and one in ten by over 14%, and it reversed the order's stability against small turns in 9 of the metals.", "The remaining notes are on the crystal's structure and ground state.", "The magnetic order is undecided, since the lowest states are too close to rank with confidence.", "The ground state's Fermi level lies about 0.5 eV below a gap of about 3.5 eV, with 1 hole between them for every 12 atoms. The crystal's carriers and moments are those of holes in its anions' p bands. A functional without exact exchange spreads such holes too far, and so can a hybrid on the same symmetric structure. A real crystal would probably trap them, on single anions or in bonds between two, and not be a magnetic metal."]}, "run_times": {"this_property": ["r²SCAN single point (12 atoms, 96 k-points, spin-polarised, light settings): 14 s on 4 vCPUs (AMD EPYC).", "r²SCAN single point with exchange couplings (12 atoms, 500 k-points, spin-polarised): 7.4 min on 8 vCPUs (Intel Xeon).", "UppASD, classical Heisenberg Monte Carlo temperature scan with the model's ground state and spin waves (2 spins and 605 couplings per cell, supercells of some thousands of spins): 3.2 min on 2 vCPUs (AMD EPYC).", "Together these used 66 vCPU-minutes."]}}